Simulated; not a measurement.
{"formula": "In2Zr3OF12", "space_group": "R-3m", "property": "relaxed structure and formation energy", "method": {"name": "r²SCAN", "program": "dft", "known_error": "On oxides and halides in our tests, it missed measured formation enthalpies by 0.07 eV per atom and volumes by 1% on average. Its competing phases and elements may have used any of our builds. Put on one zero, their energies agreed within 0.13 meV per atom in nine of ten, but about one magnetic run in fifty ended in another state."}, "notes": ["A learned potential took the relaxation's first steps, and DFT finished it. No distortion of lower symmetry was looked for, except any that an order of spins or orbitals brings, so the crystal may be unstable against one.", "The hull is built from a list of measured and predicted phases of these elements, in the same method. Most of those were relaxed by a learned potential and then loosely by DFT, which in a few left the potential's cell as it was.", "In our tests the cohesive energies of 22 transition metals missed by 0.4 eV per atom on average, and a compound carries its elements' errors in proportion.", "A label such as In1 counts that element's sites, in the structure's order.", "Our list of phases has no other structure of this formula, so none was compared.", "The gap of a halide in r²SCAN is typically 25 to 35% too narrow, by our tests."], "values": {"formation_energy_eV_per_atom": -3.553, "energy_above_hull_meV_per_atom": 0, "cohesive_energy_eV_per_atom": 5.51, "band_gap_eV": 3.42, "gap_is_direct": false, "least_direct_gap_eV": 3.45, "density_g_per_cm3": 4.82, "volume_Å3_per_atom": 14.3, "magnetic_order": "none", "dimensions_of_bonding": 3, "is_polar": false, "nearest_neighbours_Å": {"Zr–F": 2.01, "Zr–O": 2.07, "In–F": 2.63}, "neighbours": {"In1": "12 F (6 at 2.71 and 6 at 3.15 Å) [6 more F at 3.66 Å]", "In2": "12 F (6 at 2.81 and 6 at 3.20 Å)", "In3": "6 F (3 at 2.63 and 3 at 3.06 Å)", "Zr": "7 F at 2.01 to 2.18 Å and 1 O at 2.07 Å", "O": "3 Zr at 2.07 Å", "F1": "2 Zr at 2.15 Å (115° apart) and 1 In at 2.71 Å", "F2": "2 Zr at 2.16 Å (156° apart) and 1 In at 3.20 Å", "F3": "1 Zr at 2.01 Å and 2 In at 2.63 and 2.81 Å", "F4": "2 Zr at 2.18 Å (107° apart) and 2 In at 3.06 and 3.15 Å"}, "shortest_distances_of_other_pairs_Å": {"Zr–Zr": 3.5}, "lowest_mixture_of_other_formulas": [{"formula": "ZrF4", "space_group": "P2_1/c", "share_of_atoms": 0.787, "formation_energy_eV_per_atom": -4.045, "structure_is_from": "the Materials Project"}, {"formula": "InOF", "space_group": "Fddd", "share_of_atoms": 0.111, "formation_energy_eV_per_atom": -2.304, "structure_is_from": "the Materials Project"}, {"formula": "In", "share_of_atoms": 0.074}, {"formula": "ZrO2", "space_group": "P2_1/c", "share_of_atoms": 0.028, "formation_energy_eV_per_atom": -3.742, "structure_is_from": "the Materials Project"}], "energy_above_that_mixture_meV_per_atom": -10}, "structure": {"cell": {"a": 7.725, "c": 29.891}, "sites": [["In", "3a", 0, 0, 0], ["In", "3b", 0, 0, 0.5], ["In", "6c", 0, 0, 0.1453], ["Zr", "18h", 0.151, 0.849, 0.2731], ["O", "6c", 0, 0, 0.2886], ["F", "18f", 0.3509, 0, 0], ["F", "18h", 0.1116, 0.8884, 0.5947], ["F", "18h", 0.1424, 0.8576, 0.2058], ["F", "18h", 0.1657, 0.8343, 0.9253]], "relaxed_in": "r²SCAN", "before_relaxation": {"source": "a guess, made by putting other elements into another crystal's structure, and relaxing or resizing it with learned potentials", "space_group": "R-3m", "cell": {"a": 7.709, "c": 29.835}, "sites": [["In", "3a", 0, 0, 0], ["In", "3b", 0, 0, 0.5], ["In", "6c", 0, 0, 0.147], ["Zr", "18h", 0.1512, 0.8488, 0.2731], ["O", "6c", 0, 0, 0.2887], ["F", "18f", 0.3502, 0, 0], ["F", "18h", 0.1118, 0.8882, 0.5945], ["F", "18h", 0.1428, 0.8572, 0.2054], ["F", "18h", 0.1653, 0.8347, 0.9251]]}}, "notes_on_the_results": {"notes": ["Through its 12 F, In1 shares faces with 2 In, and edges with 12 Zr. Through its 12 F, In2 shares faces with 6 Zr, and corners with 6 In. Through its 6 F, In3 shares a face with 1 In, and corners with 3 In (In–F–In 112°) and 9 Zr. Through its 1 O and 7 F, Zr shares a face with 1 In, edges with 2 In and 3 Zr, and corners with 3 In and 2 Zr.", "The formation energy is relative to tetragonal In, ω-Zr (lower in r²SCAN than its usual form), O₂ molecules and F₂ molecules.", "The relaxed crystal is itself among the listed phases, one built by analogy with a form of Tl₂Zr₃OF₁₂.", "No moments survive from a start with parallel spins.", "The band gap is indirect, from a point near k = (0.34, 0.32, 0) to Γ. The least direct gap lies at a point near k = (0.34, 0.32, 0). Here k is in the reciprocal axes of the conventional cell."]}, "run_times": {"relaxation_and_ground_state": ["The learned potential PET-MAD, first guess at the structure, which DFT may not use (36 atoms): 13 s on 4 vCPUs (Intel Xeon).", "r²SCAN single point (36 atoms, 25 k-points, spin-polarised): 23 s on 4 vCPUs (Intel Xeon).", "r²SCAN relaxation, 2 runs (36 atoms): 9 s (25 k-points, 8 steps) and 12 s (108 k-points, 2 steps) on 16 vCPUs (AMD EPYC).", "r²SCAN single point with band energies, 2 runs (36 atoms, 25 k-points): 8 s (bands at 12 k-points) and 12 s (bands at 27 k-points) on 16 vCPUs (AMD EPYC).", "Together these used 13 vCPU-minutes."]}}